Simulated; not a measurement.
{"formula": "Mn(BF4)F", "space_group": "C2/c", "property": "Bader charges", "method": {"name": "r²SCAN+U (U = 1.7 eV on Mn), with Bader's analysis of the density", "program": "our DFT code", "known_error": "In our tests on over 100 crystals, our DFT code's and VASP's mean charges of an element differed by 0.01 e in the median, and by about 0.3 e at most, in perchlorates, where our DFT code's match a calculation with all the electrons."}, "notes": ["Sites are numbered by element in the order of the structure's list, and are given only where an element's atoms differ by 0.05 e or more.", "A Bader charge is not an oxidation state: in a salt it's usually smaller, and in an alloy it also counts how the atoms share the space.", "Our own script averages the atoms' charges, and gives any maximum of the density on a bond between two like atoms of a non-metal or metalloid to those atoms.", "The remaining notes are on the crystal's structure and ground state.", "In our tests on five chlorides and bromides, the gap in r²SCAN with a U was up to 1.5 eV too narrow. We have tested no fluoride, whose gap may be several eV too narrow.", "r²SCAN+U can choose the wrong magnetic order, or give one to a crystal that really has none."], "values": {"mean_charges_e": {"Mn": 1.69, "B": 2.52, "F": -0.84}, "charges_of_unlike_sites_e": {"F1": -0.8, "F2": -0.86, "F3": -0.85}, "mean_basin_volumes_Å3": {"Mn": 10.5, "B": 1.0, "F": 15.9}}, "structure": {"cell": {"a": 7.731, "b": 7.23, "c": 7.581, "beta": 119.98}, "sites": [["Mn", "4a", 0, 0, 0], ["B", "4e", 0, 0.402, 0.25], ["F", "4e", 0, 0.9201, 0.25], ["F", "8f", 0.0135, 0.2902, 0.4082], ["F", "8f", 0.1699, 0.5134, 0.3256]], "relaxed_in": "r²SCAN+U (U = 1.7 eV on Mn)", "starting_structure": "a calculated one from the Alexandria database"}, "ground_state": {"method": "r²SCAN+U", "program": "our DFT code", "energy_above_hull_meV_per_atom": 15, "magnetic_order": "antiferromagnetic"}, "run_times": {"this_property": ["Our DFT code, r²SCAN+U single point with Bader charges (14 atoms, 200 k-points, spin-polarised): 28 s on 16 vCPUs (AMD EPYC)."]}}